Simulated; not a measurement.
{"formula": "NiRh4AuGa2", "space_group": "P4/mmm", "property": "magnetocrystalline anisotropy and orbital moments", "method": {"name": "r²SCAN with spin–orbit coupling, in the projected form, by second variation, summed by tetrahedra, without the spins' canting", "program": "dft", "known_error": "On 20 ferromagnetic metals in our tests, given their measured structures and orders, it had the measured easy direction for 16 and the anisotropy constant within a factor of two for 10, but another order can reverse its sign. r²SCAN has no unique form for spins that can tilt. On 60 random magnets with small cells, in the DFT code but with smearing, older PAW data and coarser k-meshes, the spin–orbit part in its multicollinear form, which we trust less, differed from the projected form's by a median of 21%, and had the other sign for 6."}, "notes": ["With so heavy an element, second variation can be a third off a self-consistent result.", "The anisotropy is for 0 K, and includes the dipolar energy. We haven't tested the orbital moments against measurements.", "An element's sites are numbered as they come in the structure.", "The remaining notes are on the crystal's structure and ground state.", "r²SCAN can give a metal moments that are too large, or that the real one lacks, and can choose the wrong order."], "structure": {"cell": {"a": 4.214, "c": 6.268}, "sites": [["Ni", "1a", 0, 0, 0], ["Rh", "4i", 0, 0.5, 0.2307], ["Au", "1d", 0.5, 0.5, 0.5], ["Ga", "1b", 0, 0, 0.5], ["Ga", "1c", 0.5, 0.5, 0]], "relaxed_in": "r²SCAN", "starting_structure": "a calculated one from the Open Quantum Materials Database"}, "values": {"anisotropy_constant_MJ_per_m3": -1.04, "anisotropy_energy_meV_per_magnetic_atom": -0.72, "easy_plane_at_right_angles_to": "c", "direction_is_clear_of_the_k_point_error": true, "field_that_turns_it_out_of_the_plane_T": 9.1, "spin_magnetisation_T": 0.29, "orbital_moments_μB": {"spins along c": {"Ni": 0.092, "Rh": 0.019, "Au": 0.031}, "spins along a": {"Ni": 0.083, "Rh": 0.024, "Au": 0.025}}}, "ground_state": {"method": "r²SCAN", "program": "dft", "energy_above_hull_meV_per_atom": 102, "magnetic_order": "ferromagnetic"}, "notes_on_the_results": {"notes": ["Spin–orbit coupling is added to the collinear state by second variation. In r²SCAN the spin moments within atomic spheres are Ni 1.12, Rh 0.45, Au 0.05, Ga1 −0.03 μB. The magnetic atoms are taken to be those of Ni.", "The spins lie in the plane at right angles to c. Along c they cost 0.72 meV per magnetic atom more, so K = −1.04 MJ/m³, to within about 0.09 from the k-points and how they are summed.", "In meV per magnetic atom, the energy along a less that along c is made of −0.59 from spin–orbit coupling in second variation with smearing, −0.13 from removing the smearing and +0.00 from the dipolar fields between the atoms (without a sample's shape). Half the change in each element's spin–orbit energy is Ni +0.33, Rh −0.62, Au −0.23, Ga +0.01. That splits what two elements cause together equally between them, and would add up to the first part if second order were exact.", "Orbital moments are means over a site's atoms, projected on orthogonalised (Löwdin) atomic orbitals, in second variation, and positive where parallel to the atom's spin.", "As a magnet it has no easy axis, and so no magnetic hardness.", "The dipolar part is summed over the spin density of the run without spin–orbit coupling. It leaves out each atom's field on itself, taking an atom to be all the points that lie nearest to it.", "In its projected form, r²SCAN sees the spin density only along the direction that is being tested, so a tilt of the spins away from that direction has no exchange field. Symmetry lets the spins cant when they lie along some of these directions. The projected form leaves out the energy of that canting, which can exceed the whole anisotropy, and reverse its sign.", "The finest k-mesh has 11,664 points. The directions' energies are summed on it by tetrahedra, which have no smearing but converge more slowly with the k-mesh. The density, the spin and orbital moments and the elements' shares have a Gaussian smearing of 0.1 eV. The PAW data and the cutoff, of 528 eV, are the defaults of the DFT code."]}, "run_times": {"this_property": ["r²SCAN single point (8 atoms, 432 k-points, spin-polarised): 29 s on 4 vCPUs (Intel Xeon).", "NumPy and SciPy, dipolar sum over the spin density: 5 s on 4 vCPUs (Intel Xeon).", "r²SCAN single point with force-theorem magnetic anisotropy, continued from the converged state, 2 runs (8 atoms, 432 k-points, spin-polarised): 3.7 min (3,456-point k-mesh for the non-self-consistent bands) and 5.9 min (11,664-point k-mesh for the non-self-consistent bands) on 4 vCPUs (Intel Xeon).", "Together these used 41 vCPU-minutes."]}}